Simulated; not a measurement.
{"formula": "Rb2MgSnTe4", "space_group": "I-42m", "property": "Bader charges", "method": {"name": "r²SCAN+rVV10, with Bader's analysis of the density", "program": "our DFT code", "known_error": "In our tests on over 100 crystals, our DFT code's and VASP's mean charges of an element differed by 0.01 e in the median, and by about 0.3 e at most, in perchlorates, where our DFT code's match a calculation with all the electrons."}, "notes": ["A Bader charge is not an oxidation state: in a salt it's usually smaller, and in an alloy it also counts how the atoms share the space.", "Our own script averages the atoms' charges, and gives any maximum of the density on a bond between two like atoms of a non-metal or metalloid to those atoms.", "The values leave out spin–orbit coupling.", "The remaining notes are on the crystal's structure and ground state.", "The gap in r²SCAN+rVV10 is typically 20 to 30% too narrow, by our tests.", "With spin–orbit coupling a gap in r²SCAN+rVV10 is usually too narrow, so it needn't be nearer the real one than the gap without."], "structure": {"cell": {"a": 8.836, "c": 7.323}, "sites": [["Rb", "4c", 0, 0.5, 0], ["Mg", "2a", 0, 0, 0], ["Sn", "2b", 0, 0, 0.5], ["Te", "8i", 0.1704, 0.1704, 0.2571]], "relaxed_in": "r²SCAN+rVV10", "starting_structure": "a calculated one, made by putting other elements into a structure from the Materials Project or the Crystallography Open Database and relaxing it with the learned potential PET-OMat"}, "values": {"mean_charges_e": {"Rb": 0.78, "Mg": 1.6, "Sn": 0.8, "Te": -0.99}, "mean_basin_volumes_Å3": {"Rb": 27.4, "Mg": 7.8, "Sn": 24.6, "Te": 49.7}}, "ground_state": {"method": "r²SCAN+rVV10", "program": "our DFT code", "energy_above_hull_meV_per_atom": 0, "magnetic_order": "none"}, "run_times": {"this_property": ["Our DFT code, r²SCAN+rVV10 single point with Bader charges (8 atoms, 5×5×5 k-mesh): 45 s on 4 vCPUs (Intel Xeon)."]}}